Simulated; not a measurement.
{"formula": "Fe2CoRh", "space_group": "P4/mmm", "property": "orbital make-up of the electronic states", "method": {"name": "r²SCAN, with Löwdin's projections of the states", "program": "our DFT code", "known_error": "In our tests on 61 crystals, our DFT code and VASP agreed within 0.05 eV on a centre and 1 point on a share nine times in ten, but another choice of orbitals often changes a share by 10 to 60% of itself, and typically moves a centre by 0.1 eV, or by 0.3 for an early metal's d and 0.7 for a metal's p."}, "notes": ["Our DFT code projects the states on free atoms' orbitals, made orthogonal by Löwdin's method, and our own script averages over energy, so counts and shares are approximate.", "A shell's centre is the mean energy of the middle 80% of its filled states, over all its element's atoms, and its marks are the means around their 10% and 90% points. Its count includes its share of the bonds, so a formally empty shell has one too.", "Energies are from the Fermi level, and states are counted down to −12 eV. A shell may have gaps between its marks, so its centre is a mean and needn't be a level. Weight in a distant band can pull a mark far out, and the centre too.", "Densities of states are of both spins, and are converged to about 5%, except beside narrow peaks and in dips. Those at the Fermi level are averaged over about 0.1 eV, so beside a steep edge they take in its tail.", "The rest of the states lies in shells that aren't named, such as most elements' outer s, or in no orbital, as between the atoms. Most metals' empty p shells aren't projected on, so their neighbours' counts and shares take in part of that weight.", "The remaining notes are on the crystal's structure and ground state.", "r²SCAN puts the magnetic metals Cr, Fe and Co too low in energy beside many of their compounds, so one that has been made can seem unstable, most of all where that element is among its competing phases.", "r²SCAN can give a metal moments that are too large, or that the real one lacks, and can choose the wrong order."], "caution": "The crystal's structure or ground state is in some doubt; see the notes after the results.", "values": {"filled_shells": {"Fe 3d": {"electrons_per_atom": 6.5, "centre_eV": -3.83, "lower_mark_eV": -5.7, "upper_mark_eV": -1.8}, "Co 3d": {"electrons_per_atom": 7.8, "centre_eV": -3.08, "lower_mark_eV": -5.2, "upper_mark_eV": -1.7}, "Rh 4d": {"electrons_per_atom": 8.4, "centre_eV": -3.33, "lower_mark_eV": -5.6, "upper_mark_eV": -1.5}}, "states_at_the_fermi_level_per_eV_per_atom": 0.65, "mean_states_per_eV_per_atom_in_ranges_from_the_fermi_level": {"−1.5 to 0 eV": 0.46, "−0.3 to 0 eV": 0.38, "0 to 0.3 eV": 0.9, "0 to 1.5 eV": 1.26}, "shares_at_the_fermi_level_percent": {"Fe 3d": 67, "Rh 4d": 13, "Co 3d": 6, "the rest": 14}, "states_at_the_fermi_level_per_eV_per_atom_of_its_element": {"Fe 3d": 0.87, "Co 3d": 0.16, "Rh 4d": 0.33}}, "structure": {"cell": {"a": 2.911, "c": 5.866}, "sites": [["Fe", "2g", 0, 0, 0.235], ["Co", "1c", 0.5, 0.5, 0], ["Rh", "1d", 0.5, 0.5, 0.5]], "relaxed_in": "r²SCAN", "starting_structure": "a calculated one from the Alexandria database"}, "ground_state": {"method": "r²SCAN", "program": "our DFT code", "energy_above_hull_meV_per_atom": 11, "magnetic_order": "ferromagnetic"}, "notes_on_the_results": {"notes": ["Within 1.5 eV of the Fermi level the density of states, per eV and atom and averaged over about 0.1 eV, is highest (1.80) at +1.20 eV. Within 1.5 eV of the Fermi level it is lowest (0.16) at −0.70 eV.", "The remaining notes are on the crystal's structure and ground state.", "The ground state leaves out spin–orbit coupling, which is strong on Rh, and can change or remove the moments, and with them the order and any gap."]}, "run_times": {"this_property": ["Our DFT code, r²SCAN single point with density of states (4 atoms, 864 k-points, 5,324-point k-mesh for the density of states, spin-polarised): 52 s on 4 vCPUs (AMD EPYC)."]}}